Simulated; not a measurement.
{"formula": "ScMg3Ag2", "space_group": "P6_3/mmc", "property": "electric field gradients and quadrupole couplings", "method": {"name": "r²SCAN", "program": "dft", "known_error": "In our tests on 74 crystals, 83 quadrupole couplings of various elements lay typically 10% from the measured ones, and within 25% four times in five, though small ones can be far off."}, "notes": ["The gradients are for atoms at rest. Vzz is the tensor's principal value of largest size. A coupling is the size of eQVzz/h, for the isotope's tabulated quadrupole moment Q (Stone, IAEA, INDC(NDS)-0833, 2021). A site's number counts its element's sites in the structure's order."], "caution": "Some of these results are doubtful; see the notes after them.", "structure": {"cell": {"a": 4.723, "c": 12.467}, "sites": [["Sc", "2b", 0, 0, 0.25], ["Mg", "2a", 0, 0, 0], ["Mg", "4f", "1/3", "2/3", 0.1027], ["Ag", "4f", "1/3", "2/3", 0.6339]], "relaxed_in": "r²SCAN", "starting_structure": "a calculated one from the Alexandria database"}, "values": {"sites": {"Sc": {"Vzz_1e21_V_per_m2": -2.22, "asymmetry": 0.0, "Vzz_axis": "along c (towards a neighbouring Mg)", "isotope": "45Sc", "quadrupole_coupling_size_MHz": 11.8, "highest_NQR_line_MHz": 2.53}, "Mg1": {"Vzz_1e21_V_per_m2": -1.17, "asymmetry": 0.0, "isotope": "25Mg", "quadrupole_coupling_size_MHz": 5.65, "highest_NQR_line_MHz": 1.69}, "Mg2": {"Vzz_1e21_V_per_m2": 1.37, "asymmetry": 0.0, "isotope": "25Mg", "quadrupole_coupling_size_MHz": 6.59, "highest_NQR_line_MHz": 1.98}, "Ag": {"Vzz_1e21_V_per_m2": 1.74, "asymmetry": 0.0}}}, "ground_state": {"method": "r²SCAN", "program": "dft", "energy_above_hull_meV_per_atom": 34, "magnetic_order": "none"}, "notes_on_the_results": {"notes": ["At Mg1, Mg2 and Ag, a coarser mesh of k-points may change the gradient by up to a quarter, or by 0.04 × 10²¹ V/m² where it is small."]}, "run_times": {"this_property": ["r²SCAN single point with electric field gradients (12 atoms, 980 k-points): 11 s on 16 vCPUs (Intel Xeon).", "r²SCAN single point with electric field gradients (12 atoms, 484 k-points): 31 s on 4 vCPUs (Intel Xeon).", "Together these used 5.0 vCPU-minutes."]}}